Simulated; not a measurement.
{"formula": "C9H12N2O7S", "space_group": "P-1", "property": "refractive index and optical absorption", "method": {"name": "r²SCAN+rVV10 by independent particles, moved to HSE06's gap, without excitons, local fields, phonons or spin–orbit coupling", "program": "dft", "known_error": "In our tests on three crystals of molecules or rare-gas atoms the refractive index was 6 to 9% too high, partly because their relaxed cells are denser than the measured ones."}, "notes": ["Local fields, which are strong in a molecule or a molecular ion, would lower the index most along its bonds, and can halve the birefringence, though they hardly changed a carbonate's.", "The onsets rest on HSE06's gap, which is too narrow in such crystals, and leave out excitons, which lower a real edge and so take back much of that error, or reverse it. In our two tests, that gap lay 0.3 and 0.4 eV above the measured edge of absorption.", "Coordinates of k are in the reciprocal axes of the conventional cell.", "The remaining notes are on the crystal's structure and ground state.", "In a crystal of molecules, the gap in r²SCAN+rVV10 was typically 35 to 45% narrower than by G₀W₀ in our tests."], "values": {"refractive_index_at_long_wavelengths": 1.71, "electronic_permittivity": 2.91, "refractive_index_at_589_nm": 1.74, "refractive_index_at_589_nm_by_polarisation": {"at 51° from b": 1.52, "at 38° from a": 1.82, "at 49° from c": 1.87}, "birefringence_at_long_wavelengths": 0.316, "birefringence_at_589_nm": 0.354, "abbe_number": 25, "onset_of_direct_absorption_at_1_per_μm_eV": 4.3, "onset_above_band_gap_eV": 0.25, "onset_of_direct_absorption_at_10_per_μm_eV": 4.34, "direct_absorption_at_589_nm_per_μm": 0, "efficiency_of_an_ideal_solar_cell_0.5_μm_thick_by_direct_absorption_percent": 0.0}, "structure": {"cell": {"a": 7.983, "b": 8.431, "c": 9.442, "alpha": 66.08, "beta": 83.91, "gamma": 78.08}, "sites": [["C", "2i", -0.0075, 0.2436, 0.0911], ["C", "2i", 0.0439, 0.8898, 0.7714], ["C", "2i", 0.0924, 0.7214, 0.0437], ["C", "2i", 0.1632, 0.9928, 0.7671], ["C", "2i", 0.2066, 0.8299, 0.0409], ["C", "2i", 0.2397, 0.9661, 0.9014], ["C", "2i", 0.2942, 0.7934, 0.1826], ["C", "2i", 0.3533, 0.6456, 0.6228], ["C", "2i", 0.4206, 0.5861, 0.7833], ["H", "2i", 0.0213, 0.0859, 0.3328], ["H", "2i", 0.0838, 0.325, 0.0854], ["H", "2i", 0.135, 0.579, 0.2545], ["H", "2i", 0.1277, 0.6153, 0.5479], ["H", "2i", 0.1557, 0.5146, 0.7383], ["H", "2i", 0.2692, 0.4282, 0.6233], ["H", "2i", 0.3036, 0.7871, 0.5744], ["H", "2i", 0.3285, 0.0474, 0.9006], ["H", "2i", 0.4145, 0.3695, 0.095], ["H", "2i", 0.416, 0.2361, 0.2963], ["H", "2i", 0.4561, 0.62, 0.5456], ["H", "2i", 0.456, 0.8695, 0.2644], ["O", "2i", 0.0617, 0.5848, 0.173], ["O", "2i", 0.0709, 0.2992, 0.5433], ["O", "2i", 0.264, 0.072, 0.4783], ["O", "2i", 0.2847, 0.6611, 0.3025], ["O", "2i", 0.3641, 0.217, 0.6225], ["O", "2i", 0.3632, 0.466, 0.8922], ["O", "2i", 0.3849, 0.9124, 0.1719], ["N", "2i", 0.2178, 0.5468, 0.6323], ["N", "2i", 0.4609, 0.3315, 0.2032], ["S", "2i", 0.2181, 0.1553, 0.5889]], "relaxed_in": "r²SCAN+rVV10", "starting_structure": "a measured one from the Crystallography Open Database"}, "ground_state": {"method": "r²SCAN+rVV10", "program": "dft", "energy_above_hull_meV_per_atom": 153, "magnetic_order": "none"}, "notes_on_the_results": {"notes": ["Every transition is moved up by 0.83 eV, which makes the least direct gap 4.07 eV, as in HSE06. The band gap in HSE06 is 4.05 eV, and without phonons nothing is absorbed between the two.", "The transition across r²SCAN+rVV10's least direct gap, at the zone-boundary point k = (0, 0.5, 0.5), is forbidden or nearly so: its Kane energy 2|p|²/m is under 0.01 eV. The first transition at that point whose mean Kane energy is 1 eV or more lies 1.28 eV higher.", "Some polarisation reaches 1 per μm at 4.29 eV, and at 5.32 eV all of them do, a spread of 1.03 eV. The first polarisation lies at 29° from a and the last at 33° from a, 62° apart. In between, the strongest absorption falls back to 0.08 per μm, at 4.61 eV.", "Up to 11 eV, the mean ε₂, smoothed by 0.1 eV, has 5 peaks, of which the lowest in energy and the most prominent are 2.1 at 4.4 eV, 4.9 at 5.5 eV, 2.0 at 6.6 eV and 1.4 at 9.2 eV.", "The remaining notes are on the crystal's structure and ground state.", "Its volume ends 6% smaller than in the measured structure from which it began. The calculation leaves out thermal and zero-point expansion."]}, "run_times": {"this_property": ["HSE06 single point with band energies (62 atoms, 12 k-points, bands at 7 k-points): 32 s on 16 vCPUs (AMD EPYC).", "r²SCAN+rVV10 single point with independent-particle optics (62 atoms, 36 k-points, 249 bands, k·p interpolation between the k-points): 52 s on 16 vCPUs (Intel Xeon).", "r²SCAN+rVV10 single point with independent-particle optics (62 atoms, 36 k-points, 1 k-point for the optics, 85 empty bands): 34 s on 16 vCPUs (AMD EPYC).", "Together these used 31 vCPU-minutes."]}}